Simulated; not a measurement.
{"formula": "Sc3RuZn8", "space_group": "P3m1", "property": "relaxed structure and formation energy", "method": {"name": "r²SCAN", "program": "dft", "known_error": "On alloys and other crystals with few anions or none in our tests, it missed measured formation enthalpies by 0.05 eV per atom and volumes by 1.5% on average. Its competing phases and elements may have used any of our builds. Put on one zero, their energies agreed within 0.13 meV per atom in nine of ten, but about one magnetic run in fifty ended in another state."}, "notes": ["A learned potential took the relaxation's first steps, and DFT finished it. No distortion of lower symmetry was looked for, except any that an order of spins or orbitals brings, so the crystal may be unstable against one.", "The hull is built from a list of measured and predicted phases of these elements, in the same method. Most of those were relaxed by a learned potential and then loosely by DFT, which in a few left the potential's cell as it was.", "In our tests the cohesive energies of 22 transition metals missed by 0.4 eV per atom on average, and a compound carries its elements' errors in proportion.", "The states at the Fermi level are averaged over about 0.1 eV.", "A label such as Sc1 counts that element's sites, in the structure's order.", "The formation energy is relative to hcp Sc (ferromagnetic in r²SCAN, unlike the real metal; the moments lower that metal by about 40 meV per Sc atom), hcp Ru and hcp Zn.", "Our list of phases has no other structure of this formula, so none was compared."], "values": {"formation_energy_eV_per_atom": -0.363, "energy_above_hull_meV_per_atom": 29, "cohesive_energy_eV_per_atom": 2.88, "band_gap_eV": 0.0, "states_at_fermi_level_per_eV_per_atom": 0.55, "unenhanced_sommerfeld_coefficient_mJ_per_K2_per_mol_of_atoms": 1.29, "density_g_per_cm3": 6.77, "volume_Å3_per_atom": 15.51, "magnetic_order": "none", "dimensions_of_bonding": 3, "is_polar": true, "nearest_neighbours_Å": {"Zn–Zn": 2.47, "Sc–Ru": 2.67, "Sc–Zn": 2.84}, "neighbours": {"Sc1": "12 Zn (3 at 2.84, 3 at 2.96 and 6 at 3.00 Å), 3 Ru at 3.14 Å and 1 Sc at 3.15 Å", "Sc2": "12 Zn (6 at 2.97, 3 at 3.00 and 3 at 3.10 Å) and 4 Sc (1 at 3.15 and 3 at 3.25 Å)", "Sc3": "1 Ru at 2.67 Å, 12 Zn (6 at 2.87, 3 at 3.03 and 3 at 3.28 Å) and 3 Sc at 3.25 Å", "Ru": "4 Sc (1 at 2.67 and 3 at 3.14 Å) and 12 Zn (6 at 2.86, 3 at 3.01 and 3 at 3.08 Å)", "Zn1": "6 Zn (3 at 2.60 and 3 at 2.64 Å) and 6 Sc (3 at 3.00 and 3 at 3.03 Å) [icosahedron]", "Zn2": "6 Zn (3 at 2.50 and 3 at 2.54 Å), 3 Sc at 2.96 Å and 3 Ru at 3.01 Å [icosahedron]", "Zn3": "6 Zn at 2.47 to 2.64 Å, 5 Sc (2 at 2.97, 2 at 3.00 and 1 at 3.28 Å) and 1 Ru at 3.08 Å [icosahedron]", "Zn4": "6 Zn at 2.49 to 2.60 Å, 4 Sc (1 at 2.84, 2 at 2.87 and 1 at 3.10 Å) and 2 Ru at 2.86 Å [icosahedron]"}, "lowest_mixture_of_other_formulas": [{"formula": "ScZn3", "space_group": "Pnma", "share_of_atoms": 0.444, "formation_energy_eV_per_atom": -0.359, "structure_is_by_analogy": true}, {"formula": "Sc2RuZn4", "space_group": "P4/nmm", "share_of_atoms": 0.389, "formation_energy_eV_per_atom": -0.442, "structure_is_by_analogy": true}, {"formula": "ScRuZn4", "space_group": "F-43m", "share_of_atoms": 0.167, "formation_energy_eV_per_atom": -0.362, "structure_is_from": "Alexandria"}], "energy_above_that_mixture_meV_per_atom": 29}, "structure": {"cell": {"a": 5.072, "c": 8.351}, "sites": [["Sc", "1a", 0, 0, 0], ["Sc", "1a", 0, 0, 0.3771], ["Sc", "1b", "1/3", "2/3", 0.5464], ["Ru", "1b", "1/3", "2/3", 0.8657], ["Zn", "1c", "2/3", "1/3", 0.4523], ["Zn", "1c", "2/3", "1/3", 0.9465], ["Zn", "3d", 0.4957, 0.5043, 0.1925], ["Zn", "3d", 0.8366, 0.1634, 0.7067]], "relaxed_in": "r²SCAN", "before_relaxation": {"source": "a calculated one from the Alexandria database", "space_group": "P3m1", "cell": {"a": 5.142, "c": 8.381}, "sites": [["Sc", "1a", 0, 0, 0], ["Sc", "1a", 0, 0, 0.3759], ["Sc", "1b", "1/3", "2/3", 0.5461], ["Ru", "1b", "1/3", "2/3", 0.8658], ["Zn", "1c", "2/3", "1/3", 0.4509], ["Zn", "1c", "2/3", "1/3", 0.9458], ["Zn", "3d", 0.4953, 0.5047, 0.1926], ["Zn", "3d", 0.8372, 0.1628, 0.7046]]}}, "notes_on_the_results": {"notes": ["No lower state came from starting with parallel or opposed spins."]}, "run_times": {"relaxation_and_ground_state": ["The learned potential PET-MAD, first guess at the structure, which DFT may not use (12 atoms): 15 s on 4 vCPUs (AMD EPYC).", "r²SCAN single point, 7 runs (12 atoms): from 12 s (288 k-points, light settings) to 29 s (576 k-points) on 4 vCPUs (AMD EPYC), summing to 2.4 min.", "r²SCAN single point, 3 runs (24 atoms, spin-polarised, light settings): from 20 s to 45 s (both of those: 144 k-points) on 16 vCPUs (AMD EPYC), summing to 98 s.", "r²SCAN relaxation (12 atoms, 243 k-points, 4 steps): 9 s on 16 vCPUs (AMD EPYC).", "r²SCAN single point with band energies (12 atoms, 288 k-points, bands at 173 k-points): 19 s on 16 vCPUs (AMD EPYC).", "Together these used 44 vCPU-minutes."]}}